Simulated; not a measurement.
{"formula": "CsRbK2Sb2O5", "space_group": "Cm", "property": "relaxed structure and formation energy", "method": {"name": "r²SCAN", "program": "dft", "known_error": "On oxides and halides in our tests, it missed measured formation enthalpies by 0.07 eV per atom and volumes by 1% on average. Its competing phases and elements may have used any of our builds. Put on one zero, their energies agreed within 0.13 meV per atom in nine of ten, but about one magnetic run in fifty ended in another state."}, "notes": ["A learned potential took the relaxation's first steps, and DFT finished it. No distortion of lower symmetry was looked for, except any that an order of spins or orbitals brings, so the crystal may be unstable against one.", "The values with spin–orbit coupling rest on a further run, with no atom moved. All the others leave it out.", "The hull is built from a list of measured and predicted phases of these elements, in the same method. Most of those were relaxed by a learned potential and then loosely by DFT, which in a few left the potential's cell as it was.", "A label such as K1 counts that element's sites, in the structure's order.", "Our list of phases has no other structure of this formula, so none was compared.", "The gap in r²SCAN is typically 20 to 30% too narrow, by our tests."], "values": {"formation_energy_eV_per_atom": -1.644, "energy_above_hull_meV_per_atom": 21, "cohesive_energy_eV_per_atom": 3.68, "band_gap_eV": 3.24, "gap_is_direct": false, "least_direct_gap_eV": 3.26, "density_g_per_cm3": 3.95, "volume_Å3_per_atom": 23.69, "magnetic_order": "none", "formation_energy_with_spin_orbit_eV_per_atom": -1.64, "band_gap_with_spin_orbit_eV": 3.23, "least_direct_gap_with_spin_orbit_eV": 3.24, "dimensions_of_bonding": 3, "is_polar": true, "nearest_neighbours_Å": {"Sb–O": 1.91, "K–O": 2.63, "Rb–O": 2.87, "Cs–O": 3.04}, "neighbours": {"Cs": "6 O (2 at 3.04, 2 at 3.21 and 2 at 3.39 Å)", "Rb": "7 O at 2.87 to 3.17 Å", "K1": "4 O (2 at 2.63 and 2 at 2.69 Å) [KO₄ square]", "K2": "6 O (2 at 2.81, 2 at 2.91 and 2 at 3.21 Å)", "Sb1 and Sb2": "3 O at 1.91 to 2.02 Å [SbO₃ trigonal pyramid]", "O1": "2 Sb at 2.01 and 2.02 Å (144° apart), 1 Rb at 2.87 Å and 2 Cs at 3.39 Å", "O2": "1 Sb at 1.91 Å, 2 K at 2.69 and 2.81 Å, 2 Rb at 2.90 and 3.17 Å and 1 Cs at 3.21 Å", "O3": "1 Sb at 1.91 Å, 3 K (1 at 2.63, 1 at 2.91 and 1 at 3.21 Å), 1 Cs at 3.04 Å and 1 Rb at 3.11 Å"}, "shortest_distances_of_other_pairs_Å": {"Rb–Sb": 3.53, "K–Sb": 3.57, "Rb–K": 3.63, "K–K": 3.71, "Cs–Sb": 3.79, "Sb–Sb": 3.83, "Cs–K": 3.94}, "lowest_mixture_of_other_formulas": [{"formula": "K4Sb2O5", "space_group": "Pnma", "share_of_atoms": 0.5, "formation_energy_eV_per_atom": -1.679, "structure_is_from": "the Materials Project"}, {"formula": "Rb4Sb2O5", "space_group": "Pnma", "share_of_atoms": 0.25, "formation_energy_eV_per_atom": -1.651, "structure_is_from": "the Materials Project"}, {"formula": "Cs4Sb2O5", "space_group": "Pnma", "share_of_atoms": 0.25, "formation_energy_eV_per_atom": -1.652, "structure_is_by_analogy": true}], "energy_above_that_mixture_meV_per_atom": 21}, "structure": {"cell": {"a": 10.017, "b": 6.67, "c": 7.893, "beta": 98.84}, "sites": [["Cs", "2a", 0, 0, 0], ["Rb", "2a", 0.3378, 0, 0.3504], ["K", "2a", 0.0037, 0, 0.4993], ["K", "2a", 0.6623, 0, 0.6272], ["Sb", "2a", 0.3452, 0, 0.7999], ["Sb", "2a", 0.6401, 0, 0.1711], ["O", "2a", 0.4511, 0, 0.0377], ["O", "4b", 0.1146, 0.2816, 0.3197], ["O", "4b", 0.4254, 0.2197, 0.6966]], "relaxed_in": "r²SCAN", "before_relaxation": {"source": "a calculated one from the Open Quantum Materials Database", "space_group": "Cm", "cell": {"a": 9.909, "b": 6.655, "c": 7.884, "beta": 97.7}, "sites": [["Cs", "2a", 0, 0, 0], ["Rb", "2a", 0.3414, 0, 0.3541], ["K", "2a", 0.0024, 0, 0.4969], ["K", "2a", 0.6656, 0, 0.6288], ["Sb", "2a", 0.3404, 0, 0.8059], ["Sb", "2a", 0.6471, 0, 0.1694], ["O", "2a", 0.4547, 0, 0.039], ["O", "4b", 0.1208, 0.2785, 0.3202], ["O", "4b", 0.4171, 0.2242, 0.6949]]}}, "notes_on_the_results": {"notes": ["Through its 3 O, each Sb shares a corner with 1 Sb (Sb–O–Sb 144°). That count leaves out Cs, Rb and K.", "The formation energy is relative to bcc Cs, bcc Rb, bcc K, rhombohedral Sb and O₂ molecules.", "No moments survive from a start with parallel spins.", "The band gap is indirect, from the zone-boundary point k = (1, 0, 0) to Γ. The least direct gap lies at Γ. Here k is in the reciprocal axes of the conventional cell."]}, "run_times": {"relaxation_and_ground_state": ["The learned potential PET-MAD, first guess at the structure, which DFT may not use (11 atoms): 15 s on 4 vCPUs (AMD EPYC).", "r²SCAN single point, 3 runs (11 atoms): from 9 s (24 k-points) to 36 s (144 k-points) on 4 vCPUs (Intel Xeon), summing to 67 s.", "r²SCAN relaxation (11 atoms, 36 k-points, 5 steps): 26 s on 4 vCPUs (Intel Xeon).", "r²SCAN single point with band energies (11 atoms, 36 k-points, bands at 77 k-points): 12 s on 16 vCPUs (Intel Xeon).", "r²SCAN single point with band energies (11 atoms, 36 k-points, bands at 10 k-points): 18 s on 4 vCPUs (Intel Xeon).", "r²SCAN+SOC single point with band energies (11 atoms, 24 k-points, bands at 11 k-points): 13 s on 16 vCPUs (Intel Xeon).", "Together these used 15 vCPU-minutes."]}}